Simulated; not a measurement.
{"formula": "Na3B7O12", "space_group": "P-1", "property": "electronic permittivity and Born charges", "method": {"name": "HSE06 perturbation theory, with the ions held, on the structure from r²SCAN", "program": "dft", "known_error": "In our tests of HSE06 on 19 crystals without moments, the electronic permittivity was typically 2% from the measured one, and at worst 35% too low."}, "notes": ["The indices and the reflectance, at normal incidence, hold well below the gap and above the vibrations, and the polarisability is by Clausius and Mossotti's relation. A single permittivity is a mean over directions, and the single index and the reflectance follow from the mean electronic permittivity. The principal indices are listed lowest first, and the birefringence is their spread.", "Tensors have x along a and y in the plane of a and b, and a Born tensor is that of the atom at its site's listed position, with a row for each direction of the field. An element's sites are numbered in the structure's order.", "The structure's stability wasn't tested in HSE06.", "The remaining notes are on the crystal's structure and ground state.", "The gap in r²SCAN is typically 20 to 30% too narrow, by our tests."], "values": {"electronic_permittivity": 2.28, "refractive_index": 1.51, "principal_refractive_indices": [1.487, 1.518, 1.525], "birefringence": 0.038, "reflectance_below_the_gap": 0.041, "electronic_polarisability_Å3_per_formula_unit": 16.6, "electronic_permittivity_tensor": [[2.32, 0.01, 0.01], [0.01, 2.29, -0.03], [0.01, -0.03, 2.23]], "born_charges_e": [{"site": "Na1", "mean": 1.12, "tensor": [[1.21, -0.08, 0], [-0.08, 1.16, 0], [0.04, -0.03, 0.98]]}, {"site": "Na2", "mean": 1.11, "tensor": [[1.14, -0.11, 0.09], [-0.12, 1.05, 0], [0.06, -0.04, 1.13]]}, {"site": "Na3", "mean": 1.08, "tensor": [[1.14, -0.08, -0.05], [-0.02, 1.14, -0.05], [-0.05, -0.05, 0.98]]}, {"site": "B1", "mean": 2.44, "tensor": [[2.11, 0.38, -0.08], [0.19, 2.61, -0.25], [0.04, -0.02, 2.58]]}, {"site": "B2", "mean": 2.11, "tensor": [[2.88, -0.45, 0.01], [-0.26, 2.59, -0.45], [0.01, -0.25, 0.86]]}, {"site": "B3", "mean": 1.99, "tensor": [[2.82, 0.23, 0.19], [0.51, 2.36, -0.37], [0.09, -0.29, 0.8]]}, {"site": "B4", "mean": 2.09, "tensor": [[2.36, 0.56, -0.07], [0.84, 1.33, -0.48], [-0.07, -0.73, 2.58]]}, {"site": "B5", "mean": 2.01, "tensor": [[1.43, -0.65, 0.32], [-0.68, 1.7, 0.35], [0.42, 0.15, 2.89]]}, {"site": "B6", "mean": 2.34, "tensor": [[2.16, 0.25, -0.06], [0.13, 2.2, 0.25], [-0.31, 0.14, 2.65]]}, {"site": "B7", "mean": 2.5, "tensor": [[2.78, 0.09, 0], [-0.41, 2.62, 0.02], [0.08, 0.14, 2.11]]}, {"site": "O1", "mean": -1.44, "tensor": [[-2.44, 0.15, -0.07], [0.11, -1.25, 0.2], [-0.06, 0.13, -0.63]]}, {"site": "O2", "mean": -1.63, "tensor": [[-1.7, -0.48, 0.42], [-0.61, -1.41, 0.67], [0.49, 0.62, -1.78]]}, {"site": "O3", "mean": -1.55, "tensor": [[-1.78, -0.56, 0.03], [-0.51, -1.98, 0.31], [-0.05, 0.17, -0.89]]}, {"site": "O4", "mean": -1.62, "tensor": [[-1.01, 0.04, -0.42], [0.07, -1.28, -0.24], [-0.43, -0.16, -2.55]]}, {"site": "O5", "mean": -1.49, "tensor": [[-1.32, 0.22, 0.03], [0.2, -2.26, 0.35], [0, 0.21, -0.9]]}, {"site": "O6", "mean": -1.62, "tensor": [[-1.46, -0.26, 0.41], [-0.21, -1.11, 0.36], [0.4, 0.6, -2.28]]}, {"site": "O7", "mean": -1.65, "tensor": [[-2.5, 0.79, -0.05], [0.78, -1.61, 0.09], [-0.05, 0.04, -0.84]]}, {"site": "O8", "mean": -1.55, "tensor": [[-1.04, 0.16, -0.09], [0.2, -1.26, -0.4], [-0.06, -0.33, -2.33]]}, {"site": "O9", "mean": -1.59, "tensor": [[-2.23, -0.67, 0.05], [-0.73, -1.75, 0.12], [0.04, 0.08, -0.8]]}, {"site": "O10", "mean": -1.48, "tensor": [[-1.39, 0.49, -0.3], [0.58, -1.42, 0.28], [-0.37, 0.27, -1.64]]}, {"site": "O11", "mean": -1.61, "tensor": [[-1.44, 0.38, 0.07], [0.48, -1.9, -0.53], [0.17, -0.5, -1.5]]}, {"site": "O12", "mean": -1.55, "tensor": [[-1.71, -0.39, -0.42], [-0.46, -1.51, -0.24], [-0.37, -0.15, -1.43]]}]}, "structure": {"cell": {"a": 6.649, "b": 8.226, "c": 8.867, "alpha": 95.55, "beta": 100.54, "gamma": 99.5}, "sites": [["Na", "2i", 0.0514, 0.0811, 0.2882], ["Na", "2i", 0.2659, 0.2293, 0.9786], ["Na", "2i", 0.4322, 0.268, 0.6638], ["B", "2i", 0.0989, 0.731, 0.2463], ["B", "2i", 0.1586, 0.4504, 0.2936], ["B", "2i", 0.1881, 0.4947, 0.725], ["B", "2i", 0.2729, 0.8708, 0.0487], ["B", "2i", 0.2886, 0.8468, 0.527], ["B", "2i", 0.4021, 0.9538, 0.8086], ["B", "2i", 0.4888, 0.3052, 0.3061], ["O", "2i", 0.045, 0.5946, 0.6839], ["O", "2i", 0.0994, 0.8154, 0.1067], ["O", "2i", 0.1242, 0.3375, 0.7595], ["O", "2i", 0.1735, 0.8572, 0.3846], ["O", "2i", 0.219, 0.5979, 0.2433], ["O", "2i", 0.2396, 0.9221, 0.9052], ["O", "2i", 0.2756, 0.3315, 0.3165], ["O", "2i", 0.2837, 0.9614, 0.65], ["O", "2i", 0.3946, 0.5411, 0.7325], ["O", "2i", 0.4122, 0.7305, 0.5431], ["O", "2i", 0.4638, 0.1655, 0.1883], ["O", "2i", 0.4706, 0.8771, 0.1342]], "relaxed_in": "r²SCAN", "starting_structure": "a measured one from the Crystallography Open Database"}, "ground_state": {"method": "r²SCAN", "program": "dft", "energy_above_hull_meV_per_atom": 0, "magnetic_order": "none"}, "run_times": {"this_property": ["HSE06 single point (44 atoms, 6 k-points): 15 s on 16 vCPUs (Intel Xeon).", "HSE06 DFPT permittivity and Born charges with their ground state (44 atoms, 6 k-points, further k-points of its own for the field's response): 3.4 min on 16 vCPUs (Intel Xeon).", "Together these used 59 vCPU-minutes."]}}